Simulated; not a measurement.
{"formula": "Rb2KNpCl6", "space_group": "P2_1/c", "property": "band gap", "method": {"name": "HSE06, without phonons or spin–orbit coupling", "program": "dft", "known_error": "We have no test on such magnets, and in our tests on four magnetic dioxides of actinides HSE06 missed the measured gap by 0.3 eV on average."}, "notes": ["The least direct gap is taken within one spin.", "Spin–orbit coupling, which is left out, splits a partly filled f shell, and may change this gap markedly.", "Coordinates of k are in the reciprocal axes of the conventional cell.", "The remaining notes are on the crystal's structure and ground state.", "A partly filled 5f shell has several states in r²SCAN, and a calculation can end in one that is up to 0.1 eV per atom above the lowest, with another gap and another ranking of the magnetic orders.", "The ground state's moments on neptunium are the spins alone, without the orbital moments that spin–orbit coupling brings. The real moments on neptunium, and their order, may be quite different, or they may vanish.", "r²SCAN puts the filled 5f levels of neptunium too high and the empty ones too low, so the real gap may be much wider than r²SCAN's, as it was by 1.5 to 2 eV in our tests of three dioxides.", "r²SCAN+rVV10 can choose the wrong magnetic order, or give one to a crystal that really has none."], "caution": "The crystal's structure or ground state is in some doubt; see the notes after the results.", "structure": {"cell": {"a": 7.457, "b": 8.147, "c": 13.291, "beta": 125.34}, "sites": [["Rb", "4e", 0.2806, 0.0799, 0.7502], ["K", "2a", 0, 0, 0], ["Np", "2d", 0.5, 0, 0.5], ["Cl", "4e", 0.1439, 0.0452, 0.2622], ["Cl", "4e", 0.2568, 0.6804, 0.0552], ["Cl", "4e", 0.39, 0.2122, 0.0599]], "relaxed_in": "r²SCAN+rVV10", "starting_structure": "a calculated one from the Alexandria database"}, "values": {"band_gap_eV": 3.82, "gap_type": "indirect, but nearly direct", "valence_top_at": "Γ", "conduction_bottom_at": "zone-boundary point k = (0.5, 0, −1)", "least_direct_gap_eV": 3.83, "least_direct_gap_at": "zone-boundary point k = (0.5, 0, −1)", "band_gap_with_spin_orbit_eV": null}, "ground_state": {"method": "r²SCAN+rVV10", "program": "dft", "energy_above_hull_meV_per_atom": 36, "band_gap_eV": 1.9, "band_gap_with_spin_orbit_eV": 1.78, "magnetic_order": "ferromagnetic", "kind_of_order_is_decided_in_this_method": false}, "notes_on_the_results": {"notes": ["Both edges belong to the majority spin.", "HSE06 with spin–orbit coupling isn't set up here for magnets. The change that the coupling makes in r²SCAN+rVV10 would leave a gap of 3.69 eV, but what it does to this partly filled shell there needn't hold in HSE06.", "The remaining notes are on the crystal's structure and ground state.", "The magnetic order is undecided, since the lowest states are too close to rank with confidence. The spins lie 7.5 Å or more apart and hardly couple, so they would be paramagnetic at all but the lowest temperatures."]}, "run_times": {"this_property": ["HSE06 single point with band energies, 2 runs (20 atoms, 12 k-points, bands at 6 k-points, spin-polarised): 11 to 12 min each on 32 vCPUs (Intel Xeon).", "PBEsol+U single point, 3 runs (20 atoms, 4 k-points, spin-polarised): 44 s to 2.8 min each on 4 vCPUs (Intel Xeon), summing to 4.9 min.", "PBEsol+U search for the lowest filling of the orbitals (20 atoms, 4 k-points, spin-polarised, light settings): 9.0 min on 4 vCPUs (Intel Xeon).", "Together these used 13 vCPU-hours."]}}